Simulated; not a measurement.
{"formula": "Sr5As2OS", "space_group": "P4/mmm", "property": "lattice thermal conductivity", "of": {"temperature_K": 300}, "method": {"name": "the phonons' Boltzmann equation with three-phonon, four-phonon and isotope scattering, and wave-like tunnelling between branches, on forces from r²SCAN+rVV10", "program": "The DFT code, phono3py 4.13 and FourPhonon 1.3, with our own scripts for the force constants", "known_error": "In our tests near 300 K, some in PBEsol, crystals that were too anharmonic for this method or had imaginary modes came out at 0.3 to 4 times the measured value."}, "notes": ["The crystal is taken as perfectly ordered, and any mixing of its elements on one kind of site, as in a solid solution, would usually lower the conductivity, and greatly if their masses differ widely.", "An element's sites are numbered in the order in which the structure lists them.", "Wavevectors q are in the reciprocal axes of the conventional cell.", "The remaining notes are on the crystal's structure and ground state.", "The gap in r²SCAN+rVV10 is typically 20 to 30% too narrow, by our tests."], "caution": "Some of these results are doubtful; see the notes after them.", "structure": {"cell": {"a": 4.734, "c": 11.2}, "sites": [["Sr", "1a", 0, 0, 0], ["Sr", "2e", 0, 0.5, 0.5], ["Sr", "2h", 0.5, 0.5, 0.2523], ["As", "2g", 0, 0, 0.2956], ["O", "1d", 0.5, 0.5, 0.5], ["S", "1c", 0.5, 0.5, 0]], "relaxed_in": "r²SCAN+rVV10", "starting_structure": "a calculated one from the Alexandria database"}, "values": {"conductivity_W_per_m_K": null}, "ground_state": {"method": "r²SCAN+rVV10", "program": "dft", "energy_above_hull_meV_per_atom": 66, "magnetic_order": "none"}, "notes_on_the_results": {"notes": ["The conductivity isn't settled, since at 300 K the calculated widths of its phonons are on average 31.5% of their frequencies, counting none as over 100%, and we trust this perturbation theory only up to 8%. Without four-phonon scattering, whose calculated rates are unsure once they are so high, the mean width would be 15.6%. The fitted force constants give no imaginary phonon.", "The solution itself came to 0.62 W/(m K), as a mean over directions. That and the figures below may be far off, and count as no values. In our tests, crystals that were too anharmonic mostly came out at 0.4 to 0.9 times their measured conductivities, but CuI at 4 times. The force constants were fitted to the forces in 86 randomly displaced supercells, with Born charges found by perturbation theory with r²SCAN.", "By direction, the solution came to 0.72 W/(m K) in the plane of a and b, and 0.42 along c.", "The heat capacity is 1.41 MJ/(m³ K). In displacements as large as classical thermal motion's, the cubic forces are 17% of the harmonic ones. The strongest bonds set that figure, which says little of a loosely held atom. Over all the modes, most of which carry little heat, the phonons' widths are on average 31.5% of their frequencies, and would be 15.6% without four-phonon scattering. Four-phonon collisions make 40% of the scattering of those that carry the heat.", "Half of the heat is carried by phonons below 167 cm⁻¹, and nine tenths below 454, in a spectrum that reaches 496 and whose widest gap runs from 327 to 407. Half is carried by free paths of over 2.3 nm, in modes that hold 3.2% of the heat capacity. Half is carried by phonons that are faster than 2.5 km/s, and half by those that live longer than 0.82 ps. These medians follow whichever modes still carry the heat, so more scattering can raise them.", "By frequency, in steps of 50 cm⁻¹ from zero, the shares of the heat are 26, 12, 9, 8, 20, 1, 1, 0, 12 and 11%. By branch, counted from the lowest at each wavevector, the first 6 carry 3, 21, 2, 1, 3 and 1%, and the other 21 together 68%.", "These are the 8 modes with the largest shares of the heat on this mesh of 1,125 wavevectors, each with its number of equivalent wavevectors, its frequency, speed and lifetime, and their joint share: branch 2 at q = (1/15, 0, 0), ×4, 12 cm⁻¹, 2.6 km/s, 60 ps, 10.0%; branch 2 at q = (2/15, 0, 0), ×4, 25 cm⁻¹, 2.6 km/s, 16 ps, 2.0%; branch 2 at q = (1/15, 1/15, 0), ×4, 21 cm⁻¹, 3.0 km/s, 5.6 ps, 1.1%; branch 2 at q = (1/15, 0, 1/5), ×8, 23 cm⁻¹, 2.9 km/s, 2.3 ps, 1.0%; branch 24 at q = (4/15, 1/5, 2/5), ×16, 213 cm⁻¹, 3.0 km/s, 1.9 ps, 1.0%; branch 2 at q = (1/15, 1/15, 1/5), ×8, 26 cm⁻¹, 2.8 km/s, 2.5 ps, 0.8%; branch 24 at q = (4/15, 1/5, 1/5), ×16, 215 cm⁻¹, 3.0 km/s, 1.4 ps, 0.7%; branch 24 at q = (1/3, 4/15, 1/5), ×16, 235 cm⁻¹, 2.9 km/s, 1.4 ps, 0.7%. The modes nearest Γ also stand for the longer waves that the mesh misses, so their shares, and those of the lowest frequencies, depend on the mesh. The four-phonon rates are sampled at random, so the lifetime and share of a mode that is scattered mostly that way can be far off.", "It would be 89% higher without four-phonon scattering, the same with one isotope of each element, and 2% lower by relaxation times, which treat every collision as resisting the flow. The rise without four-phonon scattering is more than those collisions' share suggests, partly since it rests on modes with little other scattering, which are sampled coarsely. Tunnelling between modes gives 36% of it, or 0.22 W/(m K), which is left out of the shares of the heat above. Our own correction for the longest sound waves, which phono3py's mesh samples poorly, gives 4% of the conductivity. In grains of 100 nm, whose walls scatter every phonon, it is 0.58 W/(m K), or 94% as much. That includes 0.23 W/(m K) of tunnelling, which was calculated again with the walls' scattering added to the modes' widths. Of the heat in those grains, tunnelling aside, half is carried below 194 cm⁻¹ and nine tenths below 457, and the lowest three branches carry 20%. With tunnelling, the conductivity within such a grain is 0.66 W/(m K) along a, 0.66 along b and 0.42 along c. Tunnelling isn't calculated again for the mean values without four-phonon scattering and with one isotope of each element, but is held at 0.22 W/(m K).", "By the fitted force constants, the lowest optical mode at Γ is 41 cm⁻¹, moving the atoms mostly perpendicular to c, with 60% of its kinetic energy on Sr (57% on Sr1) and 37% on S; and the lowest mode of the waves that double the cell, at M, is 11 cm⁻¹, moving the atoms mostly perpendicular to c, with 100% of its kinetic energy on Sr (100% on Sr2). Under 40 cm⁻¹ the fit can be off by tens of cm⁻¹, and can hide a weak instability. A mode can be low because its atoms are heavy, so these shares needn't show which atom is held most loosely.", "At 300 K its phonons are strongly damped. Heat then also shifts their frequencies, which is left out, and can change the value by a third or more.", "In its harmonic spectrum, by frozen waves, a mode at Γ or on the zone's boundary is too soft, beside the calculation's noise, to be sure of its frequency or that it's real."]}, "run_times": {"this_property": ["Drawing of randomly displaced supercells: 1 s on 4 vCPUs (Intel Xeon).", "r²SCAN+rVV10 single point, 90 runs: from 7 s (27 atoms, 12 k-points) to 26 s (45 atoms, 18 k-points) on 16 vCPUs (AMD EPYC), summing to 21 min.", "r²SCAN DFPT permittivity and Born charges with their ground state (9 atoms, 100 k-points, further k-points of its own for the field's response): 33 s on 16 vCPUs (AMD EPYC).", "phono3py and FourPhonon, phonon Boltzmann transport with three-phonon scattering and randomly sampled four-phonon processes, after a fit of force constants to given forces (9 atoms, 1,125 three-phonon q-points): 4.0 min on 16 vCPUs (AMD EPYC).", "Together these used 6.8 vCPU-hours."]}}